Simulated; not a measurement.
{"formula": "NiSnF4", "space_group": "C2/c", "property": "refractive index and optical absorption", "method": {"name": "r²SCAN+U by independent particles, moved to HSE06's gap, without excitons, local fields, phonons or spin–orbit coupling", "program": "dft", "known_error": "We have no test on magnets, and in our tests on 54 other crystals with direct gaps over 1.2 eV, it missed the refractive index measured below the gap by 3% on average."}, "notes": ["In a magnet one shift for all transitions is crude, and those within an ion's own shell, which colour many such crystals, are missing. Local fields would lower the index and the absorption most for light polarised perpendicular to its layers. In our tests on four layered semiconductors, that index less the one within the layers was 0.2 to 0.6 too high, so a large birefringence may be half the real one, and a small one many times too small or of the wrong sign.", "The onsets share the error of HSE06's gap. In our tests on 44 magnetic insulators of 3d metals, HSE06 missed the measured gap, mostly an edge of absorption, by 0.7 eV on average, and was usually too wide.", "The remaining notes are on the crystal's structure and ground state.", "In our tests on five chlorides and bromides, the gap in r²SCAN with a U was up to 1.5 eV too narrow. We have tested no fluoride, whose gap may be several eV too narrow.", "r²SCAN+U can choose the wrong magnetic order, or give one to a crystal that really has none."], "caution": "The crystal's structure or ground state is in some doubt; see the notes after the results.", "values": {"refractive_index_at_long_wavelengths": 1.67, "electronic_permittivity": 2.79, "refractive_index_at_589_nm": 1.7, "refractive_index_at_589_nm_by_polarisation": {"along b": 1.69, "at 15° from a": 1.71, "at 35° from c": 1.72}, "birefringence_at_long_wavelengths": 0.022, "birefringence_at_589_nm": 0.026, "abbe_number": 29, "onset_of_direct_absorption_at_1_per_μm_eV": 4.99, "onset_above_band_gap_eV": 0.09, "onset_of_direct_absorption_at_10_per_μm_eV": 5.27, "direct_absorption_at_589_nm_per_μm": 0, "efficiency_of_an_ideal_solar_cell_0.5_μm_thick_by_direct_absorption_percent": 0.0}, "structure": {"cell": {"a": 6.77, "b": 10.074, "c": 5.892, "beta": 109.81}, "sites": [["Ni", "4e", 0, -0.0063, 0.25], ["Sn", "4e", 0, 0.6248, 0.25], ["F", "8f", 0.0255, 0.1315, 0.0197], ["F", "8f", 0.1805, 0.5248, 0.6394]], "relaxed_in": "r²SCAN+U (U = 2.4 eV on Ni)", "starting_structure": "a calculated one from the Alexandria database"}, "ground_state": {"method": "r²SCAN+U", "program": "dft", "energy_above_hull_meV_per_atom": 80, "magnetic_order": "antiferromagnetic", "kind_of_order_is_decided_in_this_method": false}, "notes_on_the_results": {"notes": ["Every transition is moved up by 0.79 eV, which makes the least direct gap 4.97 eV, as in HSE06. The band gap in HSE06 is 4.90 eV, and without phonons nothing is absorbed between the two.", "The transition across r²SCAN+U's least direct gap is weak: its Kane energy 2|p|²/m is 0.37 eV, as a mean over polarisations. The first transition at that point whose mean Kane energy is 1 eV or more lies 1.42 eV higher.", "Some polarisation reaches 1 per μm at 4.97 eV, and at 5.20 eV all of them do, a spread of 0.23 eV. The first polarisation lies at 3° from b and the last at 5° from a, 89° apart.", "Up to 12 eV, the mean ε₂, smoothed by 0.1 eV, has peaks of 3.9 at 6.7 eV and 2.8 at 7.9 eV.", "The remaining notes are on the crystal's structure and ground state.", "The crystal's relaxation moved far from the starting structure.", "Another structure of this formula, one from Alexandria in space group P-1, lies 58 meV per atom below the crystal.", "The magnetic order is undecided, since the lowest states are too close to rank with confidence."]}, "run_times": {"this_property": ["HSE06 single point with band energies (24 atoms, 18 k-points, bands at 9 k-points, spin-polarised): 66 s on 16 vCPUs (AMD EPYC).", "r²SCAN+U single point with independent-particle optics (24 atoms, 126 k-points, 218 bands, k·p interpolation between the k-points, spin-polarised): 2.5 min on 16 vCPUs (AMD EPYC).", "r²SCAN+U single point with independent-particle optics (24 atoms, 126 k-points, 1 k-point for the optics, 64 empty bands, spin-polarised): 2.4 min on 16 vCPUs (AMD EPYC).", "Together these used 96 vCPU-minutes."]}}